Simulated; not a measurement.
{"material": "amorphous Zn₇₉Mg₂₁ oxide", "family": "amorphous oxide semiconductors", "design": {"base": "Zn", "second": "Mg", "second_percent": 21, "third": null, "third_percent": 0, "fourth": null, "fourth_percent": 0}, "nominal_atomic_percent": {"Mg": 10.5, "O": 50.0, "Zn": 39.5}, "method": "One cell of this glass, which learned potentials quenched from the melt and DFT then relaxed. One cell's values scatter about the glass's. Springs kept the hot anions from pairing. So fast a quench leaves more disorder than a real glass has, and the composition may really crystallise or unmix. VASP then calculated the cells in r²SCAN+rVV10 at one k-point, without spin. A cell counts as relaxed if no force is over 0.15 eV/Å. A learned potential proposes how the ions follow a strain or a field, and directions in which it slides are pinned. That can leave one cell's modulus a fifth too high. The moduli are Voigt's averages, an upper bound. Neighbours are counted within 1.32 times the cation's usual distance to its three nearest anions, and their means are over the cations. The mean bond length averages each kind of bond's median. The formation energy is from the elements' crystals and molecules, whose runs had their own cutoff and k-meshes, with no correction. The electrons' responses are plain r²SCAN's. ε∞ is from our DFT code, by perturbation theory on a 3×3×3 mesh, with the cells as VASP had relaxed them. The ions' part of κ is VASP's, with Born charges from a finite field at one k-point. The spectrum is VASP's, of independent electrons on a 3×3×3 mesh, with the empty bands raised by HSE06's shift. Tauc's line is fitted where α is 30,000 to 200,000 per cm, and no gap is given where it ends well below the cells' lowest transitions. The index is at 633 nm, from our DFT code's ε∞, with that spectrum's dispersion.", "check_against_measurements": {"summary": "Against measurements on dense films and bulk glasses of oxides and oxynitrides, this method's mean error, and its root-mean-square error in a change, were: density 1% low and 5% (45 cases); Young's modulus 18% low and 21% (29 cases); index 1% high and 3% (34 cases); dielectric constant κ 3% low and 37% (76 cases); Tauc gap 13% low and 23% (31 cases, and 1 with no value). Over amorphous materials of all sorts, they were 1% high and 2% for 50 bond lengths, and 1% high and 13% for 53 coordination numbers. No formation energy or thermal conductivity was compared. Those cases had ε∞ from VASP's finite field at one k-point, so the index and κ with our DFT code's ε∞ haven't been compared with measurements.", "properties": {"density": {"bar": "met", "least_change_taken_as_resolved": "12%"}, "Young's modulus": {"bar": "missed, with an error in a change of 21% (23% among films), against a bar of 11% and 64% for predicting no change", "least_change_taken_as_resolved": "26%"}, "refractive index": {"bar": "missed, with an error in a change of 4.1% among films, against a bar of 3.5% and 19% for predicting no change", "least_change_taken_as_resolved": "7%"}, "dielectric constant κ": {"bar": "missed, with an error in a change of 37% (45% among films), against a bar of 15% and 90% for predicting no change", "least_change_taken_as_resolved": "57%"}, "mean bond length": {"bar": "missed, with an error in a change of 2.7% among films, against a bar of 2% and 22% for predicting no change", "least_change_taken_as_resolved": "4%"}, "mean coordination number": {"bar": "missed, with an error in a change of 13% (15% among films), against a bar of 10% and 69% for predicting no change", "least_change_taken_as_resolved": "17%"}}}, "atoms_in_the_cell": {"Mg": 11, "O": 51, "Zn": 40}, "density_g_per_cm3": 4.989, "youngs_modulus_gpa": 86.613, "mean_coordination": 4.137, "mean_bond_length_angstrom": 1.988, "formation_energy_ev_per_atom": -1.795, "static_dielectric_constant": 11.591, "refractive_index": 2.053, "bulk_modulus_gpa": 96.645, "shear_modulus_gpa": 32.064, "electronic_dielectric_constant": 3.972, "hse06_gap_between_levels_at_gamma_ev": 2.525, "failures": [], "structure_from_the_learned_potential": {"cubic_cell_side_angstrom": 10.782, "positions_angstrom": {"Mg": [[2.41, 10.55, 7.86], [2.677, 4.13, 0.583], [0.426, 8.696, 6.685], [9.518, 7.756, 0.864], [5.354, 10.678, 4.161], [2.927, 9.419, 5.032], [4.398, 9.702, 10.205], [7.497, 9.403, 9.135], [7.135, 5.366, 3.61], [9.518, 2.796, 4.683], [5.045, 3.469, 2.023]], "O": [[0.622, 8.479, 0.437], [1.463, 5.232, 4.058], [0.911, 9.644, 4.824], [8.802, 2.458, 6.44], [1.44, 0.534, 1.978], [8.317, 10.075, 5.484], [6.56, 4.034, 5.286], [5.384, 1.805, 3.044], [1.445, 3.886, 9.899], [5.892, 0.936, 5.932], [4.972, 9.053, 5.301], [0.45, 10.672, 7.425], [10.115, 7.469, 5.456], [4.532, 3.654, 0.071], [2.985, 0.392, 6.046], [4.624, 0.582, 0.454], [7.654, 6.98, 2.168], [2.891, 5.934, 1.287], [2.932, 3.001, 2.173], [7.795, 1.445, 0.661], [6.589, 10.008, 2.754], [8.68, 5.145, 7.419], [3.637, 10.331, 3.331], [7.936, 7.895, 7.976], [2.878, 6.614, 9.227], [5.533, 9.25, 8.638], [0.665, 2.311, 4.658], [6.941, 4.217, 1.898], [2.535, 9.781, 9.674], [9.108, 4.643, 4.111], [8.303, 1.748, 3.589], [3.321, 1.608, 8.432], [5.065, 6.421, 6.865], [4.783, 8.338, 0.809], [9.53, 2.668, 9.198], [2.532, 7.756, 3.399], [10.535, 0.678, 10.567], [0.933, 4.207, 7.221], [5.979, 6.193, 10.025], [0.24, 7.238, 8.286], [10.535, 6.885, 2.533], [8.1, 0.313, 8.502], [8.081, 9.073, 0.147], [6.382, 2.974, 8.577], [9.511, 9.54, 2.5], [9.15, 6.129, 10.573], [10.397, 3.301, 1.782], [7.538, 6.996, 4.888], [4.981, 5.745, 3.915], [3.452, 3.591, 6.293], [2.416, 8.621, 6.87]], "Zn": [[9.055, 10.647, 0.753], [8.922, 7.736, 3.516], [3.185, 5.808, 3.279], [8.281, 10.568, 3.639], [6.701, 8.518, 1.483], [10.551, 4.971, 2.841], [2.222, 3.125, 8.185], [1.493, 8.12, 9.484], [1.136, 2.36, 2.724], [8.268, 8.34, 6.149], [3.437, 1.06, 2.171], [6.615, 2.338, 4.444], [4.179, 1.816, 6.497], [4.813, 4.765, 5.694], [10.057, 0.718, 8.658], [5.605, 7.303, 5.051], [8.385, 2.857, 1.937], [0.851, 7.187, 4.297], [9.935, 3.61, 7.621], [9.206, 6.547, 8.737], [7.732, 1.959, 9.558], [5.421, 9.975, 6.896], [6.239, 0.737, 1.562], [3.467, 7.249, 7.485], [5.817, 4.388, 9.614], [4.368, 1.96, 9.947], [3.822, 8.77, 2.352], [1.035, 0.673, 5.647], [7.91, 0.757, 6.62], [10.713, 2.792, 10.686], [4.169, 6.647, 10.737], [1.707, 3.876, 5.405], [1.279, 10.409, 0.25], [6.198, 7.111, 8.289], [1.494, 7.253, 1.597], [0.494, 10.078, 3.066], [7.556, 5.66, 0.678], [7.328, 3.72, 7.031], [1.183, 5.55, 8.74], [9.104, 5.778, 5.671]]}}, "structure_relaxed_by_dft": {"cubic_cell_side_angstrom": 10.717, "positions_angstrom": {"Mg": [[2.393, 10.486, 7.792], [2.662, 4.106, 0.574], [0.403, 8.637, 6.648], [9.486, 7.727, 0.89], [5.293, 10.625, 4.13], [2.894, 9.338, 4.972], [4.376, 9.657, 10.136], [7.439, 9.345, 9.089], [7.101, 5.336, 3.582], [9.461, 2.785, 4.665], [5.011, 3.482, 2.032]], "O": [[0.637, 8.461, 0.447], [1.448, 5.203, 4.049], [0.879, 9.545, 4.777], [8.738, 2.448, 6.412], [1.437, 0.572, 1.95], [8.262, 10.008, 5.433], [6.518, 4.002, 5.26], [5.344, 1.802, 3.026], [1.441, 3.838, 9.835], [5.862, 0.925, 5.887], [4.917, 8.993, 5.25], [0.429, 10.609, 7.369], [10.028, 7.404, 5.437], [4.51, 3.654, 0.083], [2.961, 0.378, 5.974], [4.612, 0.604, 0.421], [7.634, 6.929, 2.176], [2.872, 5.903, 1.273], [2.923, 3.036, 2.197], [7.756, 1.43, 0.667], [6.529, 9.933, 2.744], [8.542, 5.106, 7.424], [3.59, 10.278, 3.29], [7.898, 7.855, 7.94], [2.861, 6.543, 9.171], [5.492, 9.179, 8.578], [0.646, 2.293, 4.635], [6.9, 4.19, 1.884], [2.532, 9.716, 9.592], [9.041, 4.616, 4.096], [8.272, 1.732, 3.567], [3.316, 1.562, 8.364], [5.029, 6.367, 6.809], [4.767, 8.288, 0.786], [9.421, 2.687, 9.17], [2.557, 7.704, 3.416], [10.487, 0.691, 10.487], [0.907, 4.177, 7.186], [6.004, 6.187, 9.978], [0.233, 7.194, 8.226], [10.495, 6.863, 2.529], [8.03, 0.313, 8.45], [8.05, 9.002, 0.142], [6.233, 2.9, 8.559], [9.467, 9.475, 2.463], [9.177, 6.076, 10.545], [10.333, 3.304, 1.777], [7.464, 6.937, 4.87], [4.965, 5.665, 3.843], [3.417, 3.569, 6.287], [2.387, 8.564, 6.812]], "Zn": [[9.023, 10.586, 0.742], [8.884, 7.694, 3.535], [3.159, 5.737, 3.249], [8.236, 10.496, 3.591], [6.666, 8.447, 1.47], [10.484, 4.959, 2.825], [2.235, 3.099, 8.132], [1.483, 8.071, 9.425], [1.132, 2.372, 2.719], [8.195, 8.288, 6.117], [3.431, 1.09, 2.145], [6.591, 2.315, 4.416], [4.16, 1.795, 6.454], [4.774, 4.726, 5.653], [9.984, 0.745, 8.591], [5.538, 7.25, 4.967], [8.35, 2.846, 1.921], [0.857, 7.157, 4.298], [9.852, 3.61, 7.594], [9.141, 6.51, 8.712], [7.652, 1.943, 9.515], [5.378, 9.905, 6.843], [6.201, 0.728, 1.553], [3.434, 7.191, 7.431], [5.789, 4.398, 9.569], [4.47, 1.978, 9.801], [3.825, 8.713, 2.335], [1.011, 0.652, 5.591], [7.862, 0.742, 6.573], [10.647, 2.769, 10.627], [4.164, 6.597, 10.665], [1.683, 3.852, 5.386], [1.319, 10.386, 0.226], [6.163, 7.061, 8.213], [1.507, 7.228, 1.595], [0.526, 10.004, 3.007], [7.56, 5.617, 0.685], [7.228, 3.65, 7.018], [1.155, 5.505, 8.701], [8.99, 5.732, 5.679]]}}, "run_times": ["r²SCAN response to a field in our DFT code, 4 runs (98 to 102 atoms): 25 to 31 s each on one H100."]}